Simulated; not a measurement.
{"formula": "Na4Ni5(PO4)2(P2O7)2", "space_group": "P2_1/c", "property": "orbital make-up of the electronic states", "method": {"name": "r²SCAN+U (U = 2.4 eV on Ni), with Löwdin's projections of the states", "program": "our DFT code", "known_error": "In our tests on eleven compounds of Cr to Ni, VASP's U, which acts on other orbitals than our DFT code's, gave the d states 1 to 9 points more of the valence edge, in one made the lowest empty state another band's, and moved the d states' centre up by up to 0.4 eV and the anion's p down by up to 0.6 in the five where those were compared, while another choice of orbitals often changes a share by 10 to 60% of itself."}, "notes": ["Our DFT code projects the states on free atoms' orbitals, made orthogonal by Löwdin's method, and our own script averages over energy, so counts and shares are approximate.", "A shell's centre is the mean energy of the middle 80% of its filled states, over all its element's atoms, and its marks are the means around their 10% and 90% points. Its count includes its share of the bonds, so a formally empty shell has one too.", "What a shell has below the lowest energy that is counted, as in the 2s bands of N, O and F, is left out, so its count can be short.", "Energies are from the valence-band top, and states are counted down to −12 eV. A shell may have gaps between its marks, so its centre is a mean and needn't be a level. Weight in a distant band can pull a mark far out, and the centre too.", "The U lowers the filled states of the shell that it acts on and raises the empty ones, so these figures depend on its size.", "The shares of the highest filled and the lowest empty state are means over any states that are degenerate with them. Those within 0.3 eV can differ, since a flatter band nearby can outweigh that state.", "The rest of the states lies in shells that aren't named, such as most elements' outer s, or in no orbital, as between the atoms. Most metals' empty p shells aren't projected on, so their neighbours' counts and shares take in part of that weight.", "The remaining notes are on the crystal's structure and ground state.", "In our tests on oxides of divalent Mn or Ni, the gap in r²SCAN with a U was mostly too narrow, by up to 1.8 eV.", "r²SCAN+U can choose the wrong magnetic order, or give one to a crystal that really has none."], "caution": "The crystal's structure or ground state is in some doubt; see the notes after the results.", "structure": {"cell": {"a": 12.529, "b": 6.59, "c": 10.564, "beta": 103.81}, "sites": [["Na", "4e", 0.1583, 0.0905, 0.5437], ["Na", "4e", 0.3512, 0.5189, 0.8624], ["Ni", "2a", 0, 0, 0], ["Ni", "4e", 0.1331, 0.7395, 0.2821], ["Ni", "4e", 0.3325, 0.5095, 0.3036], ["P", "4e", 0.0851, 0.2359, 0.2739], ["P", "4e", 0.2557, 0.6125, 0.567], ["P", "4e", 0.4177, 0.2029, 0.0907], ["O", "4e", 0.001, 0.2133, 0.1392], ["O", "4e", 0.0062, 0.2298, 0.8662], ["O", "4e", 0.1555, 0.048, 0.3195], ["O", "4e", 0.1596, 0.0809, 0.766], ["O", "4e", 0.167, 0.0453, 0.0471], ["O", "4e", 0.2421, 0.7251, 0.1655], ["O", "4e", 0.2692, 0.7046, 0.4383], ["O", "4e", 0.3558, 0.1275, 0.6395], ["O", "4e", 0.3704, 0.509, 0.6356], ["O", "4e", 0.3908, 0.2013, 0.9421], ["O", "4e", 0.4615, 0.6995, 0.3443]], "relaxed_in": "r²SCAN+U (U = 2.4 eV on Ni)", "starting_structure": "a calculated one from the Materials Project"}, "values": {"filled_shells": {"Ni 3d": {"electrons_per_atom": 8.2, "centre_eV": -2.53, "lower_mark_eV": -5.3, "upper_mark_eV": -0.9}, "P 3p": {"electrons_per_atom": 1.1, "centre_eV": -5.64, "lower_mark_eV": -8.3, "upper_mark_eV": -2.6}, "O 2p": {"electrons_per_atom": 5.1, "centre_eV": -3.41, "lower_mark_eV": -7.0, "upper_mark_eV": -0.9}}, "shares_within_0.3_eV_of_the_valence_band_top_percent": {"O 2p": 68, "Ni 3d": 29, "the rest": 2}, "shares_within_0.3_eV_of_the_conduction_band_bottom_percent": {"Ni 3d": 86, "O 2p": 8, "P 3p": 1, "the rest": 4}, "shares_of_the_highest_filled_state_percent": {"O 2p": 68, "Ni 3d": 29, "the rest": 2}, "shares_of_the_lowest_empty_state_percent": {"Ni 3d": 89, "O 2p": 4, "P 3p": 3, "the rest": 5}, "other_spins_edge_below_the_valence_band_top_eV": 0.19, "other_spins_edge_above_the_conduction_band_bottom_eV": 0.0, "top_and_bottom_have_opposite_spins": true}, "ground_state": {"method": "r²SCAN+U", "program": "our DFT code", "energy_above_hull_meV_per_atom": 0, "magnetic_order": "ferrimagnetic", "kind_of_order_is_decided_in_this_method": false}, "notes_on_the_results": {"notes": ["The remaining notes are on the crystal's structure and ground state.", "The magnetic order is undecided, since the lowest states are too close to rank with confidence.", "The gap depends on the order: in r²SCAN+U and on the same k-points, another state, with opposed spins and no net moment, has a gap that is 0.10 eV wider."]}, "run_times": {"this_property": ["Our DFT code, r²SCAN+U single point with density of states (74 atoms, 36 k-points, 270-point k-mesh for the density of states, spin-polarised): 24 min on 16 vCPUs (AMD EPYC)."]}}